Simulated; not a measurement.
{"formula": "BaLuAgSe3", "space_group": "Cmcm", "property": "Bader charges", "method": {"name": "r²SCAN+rVV10, with Bader's analysis of the density", "program": "our DFT code", "known_error": "In our tests on over 100 crystals, our DFT code's and VASP's mean charges of an element differed by 0.01 e in the median, and by about 0.3 e at most, in perchlorates, where our DFT code's match a calculation with all the electrons."}, "notes": ["Sites are numbered by element in the order of the structure's list, and are given only where an element's atoms differ by 0.05 e or more.", "A Bader charge is not an oxidation state: in a salt it's usually smaller, and in an alloy it also counts how the atoms share the space.", "Our own script averages the atoms' charges, and gives any maximum of the density on a bond between two like atoms of a non-metal or metalloid to those atoms.", "The remaining notes are on the crystal's structure and ground state.", "r²SCAN+rVV10 puts Cu's and Ag's filled d levels too high, so such a compound's gap is typically 0.6 to 1.1 eV too narrow, and can close."], "structure": {"cell": {"a": 4.207, "b": 14.047, "c": 10.558}, "sites": [["Ag", "4c", 0, 0.4665, 0.25], ["Ba", "4c", 0, 0.7508, 0.25], ["Lu", "4a", 0, 0, 0], ["Se", "4c", 0, 0.0773, 0.25], ["Se", "8f", 0, 0.3647, 0.0452]], "relaxed_in": "r²SCAN+rVV10", "starting_structure": "a calculated one, made by putting other elements into a structure from the Materials Project or the Crystallography Open Database and relaxing it with the learned potential PET-OMat"}, "values": {"mean_charges_e": {"Ag": 0.12, "Ba": 1.46, "Lu": 1.93, "Se": -1.17}, "charges_of_unlike_sites_e": {"Se1": -1.12, "Se2": -1.19}, "mean_basin_volumes_Å3": {"Ag": 19.7, "Ba": 26.6, "Lu": 14.7, "Se": 31.7}}, "ground_state": {"method": "r²SCAN+rVV10", "program": "our DFT code", "energy_above_hull_meV_per_atom": 0, "magnetic_order": "none"}, "run_times": {"this_property": ["Our DFT code, r²SCAN+rVV10 single point with Bader charges (12 atoms, 144 k-points): 55 s on 4 vCPUs (Intel Xeon)."]}}